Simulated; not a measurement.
{"formula": "Pb2O3", "space_group": "Pnma", "property": "electronic permittivity and Born charges", "method": {"name": "HSE06 perturbation theory, with the ions held, on the structure from r²SCAN", "program": "dft", "known_error": "In our tests of HSE06 on 19 crystals without moments, the electronic permittivity was typically 2% from the measured one, and at worst 35% too low."}, "notes": ["The indices and the reflectance, at normal incidence, hold well below the gap and above the vibrations, and the polarisability is by Clausius and Mossotti's relation. A single permittivity is a mean over directions, and the single index and the reflectance follow from the mean electronic permittivity. The principal indices are listed lowest first, and the birefringence is their spread.", "Tensors have x along a and y in the plane of a and b, and a Born tensor is that of the atom at its site's listed position, with a row for each direction of the field. An element's sites are numbered in the structure's order.", "The values leave out spin–orbit coupling."], "caution": "Some of these results are doubtful; see the notes after them.", "structure": {"cell": {"a": 6.019, "b": 8.48, "c": 5.877}, "sites": [["Pb", "4a", 0, 0, 0], ["Pb", "4c", 0.0369, 0.25, 0.4972], ["O", "4c", 0.4715, 0.25, 0.5945], ["O", "8d", 0.1974, 0.5427, 0.6909]], "relaxed_in": "r²SCAN", "starting_structure": "a calculated one from the Open Quantum Materials Database"}, "values": {"electronic_permittivity": 6.93, "refractive_index": 2.63, "principal_refractive_indices": [2.625, 2.63, 2.64], "birefringence": 0.015, "reflectance_below_the_gap": 0.202, "electronic_polarisability_Å3_per_formula_unit": 11.9, "electronic_permittivity_tensor": [[6.97, 0, 0], [0, 6.92, 0], [0, 0, 6.89]], "born_charges_e": [{"site": "Pb1", "mean": 5.01, "tensor": [[5.08, -0.49, -0.33], [-0.18, 4.95, -0.34], [0.38, 0.31, 5.0]]}, {"site": "Pb2", "mean": 3.48, "tensor": [[3.31, 0, 0.56], [0, 3.49, 0], [0.57, 0, 3.64]]}, {"site": "O1", "mean": -2.85, "tensor": [[-2.31, 0, -0.35], [0, -3.38, 0], [-0.33, 0, -2.87]]}, {"site": "O2", "mean": -2.82, "tensor": [[-3.04, 0.02, 0.47], [0.25, -2.53, -0.05], [0.47, -0.05, -2.89]]}]}, "ground_state": {"method": "r²SCAN", "program": "dft", "energy_above_hull_meV_per_atom": 59, "magnetic_order": "none"}, "notes_on_the_results": {"notes": ["Where the gap without exact exchange is narrow or closed, as it is here, HSE06's electronic permittivity can be far off. In our test on PbS, as HSE06 relaxed it, it was 24% too low.", "The structure's stability wasn't tested in HSE06. In r²SCAN a vibration at Γ is imaginary, at 53i cm⁻¹.", "The remaining notes are on the crystal's structure and ground state.", "Another structure of this formula, one from the Materials Project in space group P2_1/c, lies 50 meV per atom below the crystal.", "At its size, the gap in r²SCAN is typically 20 to 40% too narrow, by our tests, and can be under half the real one."]}, "run_times": {"this_property": ["HSE06 single point (20 atoms, 36 k-points): 39 s on 16 vCPUs (Intel Xeon).", "HSE06 DFPT permittivity and Born charges with their ground state (20 atoms, 36 k-points, further k-points of its own for the field's response): 2.3 min on 32 vCPUs (Intel Xeon).", "Together these used 84 vCPU-minutes."]}}